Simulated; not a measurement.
{"formula": "EuAl2Se4", "space_group": "Cccm", "property": "relaxed structure and formation energy", "method": {"name": "r²SCAN+rVV10", "program": "dft", "known_error": "On compounds with a large volume per atom in our tests, it missed measured formation enthalpies by 0.06 eV per atom and volumes by 1.7% on average. Its competing phases and elements may have used any of our builds. Put on one zero, their energies agreed within 0.13 meV per atom in nine of ten, but about one magnetic run in fifty ended in another state."}, "notes": ["A learned potential took the relaxation's first steps, and DFT finished it. No distortion of lower symmetry was looked for, except any that an order of spins or orbitals brings, so the crystal may be unstable against one.", "The hull is built from a list of measured and predicted phases of these elements, in the same method. Most of those were relaxed by a learned potential and then loosely by DFT, which in a few left the potential's cell as it was.", "A label such as Se1 counts that element's sites, in the structure's order.", "Our list of phases has no other structure of this formula, so none was compared.", "r²SCAN can make the volume of a compound of divalent Eu 5% too small.", "r²SCAN+rVV10 can choose the wrong magnetic order, or give one to a crystal that really has none."], "caution": "Some of these results are doubtful; see the notes after them.", "values": {"formation_energy_eV_per_atom": -1.434, "energy_above_hull_meV_per_atom": 0, "cohesive_energy_eV_per_atom": 4.39, "band_gap_eV": 1.12, "gap_is_direct": true, "least_direct_gap_eV": 1.12, "density_g_per_cm3": 4.78, "volume_Å3_per_atom": 25.9, "magnetic_order": "ferromagnetic", "kind_of_order_is_decided_in_this_method": false, "net_moment_μB_per_formula_unit": 7.0, "dimensions_of_bonding": 3, "is_polar": false, "nearest_neighbours_Å": {"Al–Se": 2.38, "Eu–Se": 3.2}, "neighbours": {"Eu": "8 Se (4 at 3.20 and 4 at 3.23 Å)", "Al": "4 Se (1 at 2.38, 2 at 2.40 and 1 at 2.42 Å) [AlSe₄ tetrahedron, angles 99 to 118°]", "Se1": "2 Al at 2.40 Å (80° apart) and 2 Eu at 3.23 Å", "Se2": "2 Al at 2.38 and 2.42 Å (81° apart) and 2 Eu at 3.20 Å"}, "shortest_distances_of_other_pairs_Å": {"Al–Al": 3.1, "Eu–Al": 3.89}, "lowest_mixture_of_other_formulas": [{"formula": "Al2Se3", "space_group": "Pnma", "share_of_atoms": 0.714, "formation_energy_eV_per_atom": -0.996, "structure_is_by_analogy": true}, {"formula": "EuSe", "space_group": "Fm-3m", "share_of_atoms": 0.286, "formation_energy_eV_per_atom": -2.353, "structure_is_from": "the Materials Project"}], "energy_above_that_mixture_meV_per_atom": -51}, "measured": ["Measured on EuAl2Se4 (orthorhombic): density 4.75 g/cm³ (X-ray density)."], "structure": {"cell": {"a": 6.209, "b": 10.79, "c": 10.825}, "sites": [["Eu", "4a", 0, 0, 0.25], ["Al", "8l", 0.0012, 0.2595, 0], ["Se", "8k", 0.25, 0.25, 0.1692], ["Se", "8l", 0.236, 0.9187, 0]], "relaxed_in": "r²SCAN+rVV10", "before_relaxation": {"source": "a calculated one from the Materials Project", "space_group": "Cccm", "cell": {"a": 6.223, "b": 10.907, "c": 10.941}, "sites": [["Eu", "4a", 0, 0, 0.25], ["Al", "8l", 0.001, 0.2595, 0], ["Se", "8k", 0.25, 0.25, 0.167], ["Se", "8l", 0.2348, 0.9166, 0]]}}, "notes_on_the_results": {"notes": ["The lowest orders that were compared lie within 1 meV per magnetic atom of each other, so in this method the crystal would order only below about 10 K, if at all, unless other pairs of spins couple more strongly.", "Through its 8 Se, Eu shares edges with 2 Eu and 4 Al, and corners with 4 Eu and 8 Al. Through its 4 Se, Al shares edges with 2 Eu and 2 Al, and corners with 4 Eu.", "The formation energy is relative to distorted bcc Eu (antiferromagnetic in r²SCAN+rVV10), fcc Al and trigonal Se.", "The Al₂Se₃ in the mixture lies 5 meV per atom below a measured form, which is in space group Cc (COD 2310488).", "The relaxed crystal is itself among the listed phases, one from the Materials Project, and the Materials Project or the COD lists a sample in its space group.", "The magnetic order is undecided, since the lowest states are too close to rank with confidence.", "The gap depends on the order: in r²SCAN+rVV10 and on the same k-points, another state, with opposed spins and no net moment, has a gap that is 0.14 eV wider.", "The band gap is direct, at Γ. Both edges of the gap belong to the majority spin. The valence bands are as high at a point near k = (0.21, 1, 0), to within 0.01 eV. r²SCAN puts europium's filled 4f states too high, so the real gap may be much wider than r²SCAN's. Here k is in the reciprocal axes of the conventional cell."]}, "run_times": {"relaxation_and_ground_state": ["r²SCAN+rVV10 single point, 3 runs (14 atoms, 32 k-points, spin-polarised): from 18 s (light settings) to 28 s on 4 vCPUs (AMD EPYC), summing to 71 s.", "r²SCAN+rVV10 single point, 11 runs (spin-polarised): from 12 s (28 atoms, 16 k-points, light settings) to 40 s (28 atoms, 60 k-points) on 16 vCPUs (AMD EPYC), summing to 3.2 min.", "r²SCAN+rVV10 relaxation (14 atoms, 32 k-points, spin-polarised, 5 steps): 17 s on 16 vCPUs (AMD EPYC).", "r²SCAN+rVV10 single point with band energies, 2 runs (14 atoms, 120 k-points, spin-polarised): 20 s (bands at 15 k-points) and 24 s (bands at 56 k-points) on 16 vCPUs (AMD EPYC).", "Together these used 73 vCPU-minutes."]}}